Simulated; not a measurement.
{"material": "AlN with Cr on 4.17% of the cation sites, stress-free", "series": ["AlN with 2 X on cation sites, in a cell of 48 formula units, stress-free: the element X changes", "AlN with n Cr on cation sites, in a cell of 48 formula units, stress-free: the number n changes"], "method": "Plane-wave PAW DFT in our DFT code, with static nuclei, in a neutral periodic cell of 48 formula units, Al46Cr2N48. Structures were searched with the learned potential PET-MAD, which also proposed the steps, and relaxed on r²SCAN+rVV10's forces at the k-point (¼, ¼, ¼). Values in r²SCAN, PBEsol and LDA are each relaxed again in that functional, on its own lattice, and HSE06's are single points on the r²SCAN+rVV10 structures. Energies, gaps and charges are taken on four k-points that include Γ, after a search for lower electronic states, which also tries spin in the main method, and in the others if the gap is narrow. A gap is between the last filled and the first empty level there, a defect's included. The smooth cutoff is centred at 570 eV, or 510 eV in HSE06. The cell's size and c/a are free, and it keeps its hexagonal or cubic shape. The cations are in one fixed quasi-random arrangement. The moments of Cr start high and parallel, and there is no Hubbard U. The search for lower states seldom changes that order, though opposed moments can lie lower, and by unlike amounts in different structures. Coordinations are Hoppe's effective ones, with their weighted bond lengths. The layered structure is the wurtzite's own cell, relaxed with each column's mean buckling held at zero, so it needn't be a minimum. Rock salt and zinc blende have a quasi-random arrangement of their own. Two cells' levels are lined up by the mean electrostatic potential at their N atoms. There is no vibrational, surface or interface energy.", "known_errors": ["The checks against measurements give mean differences, for r²SCAN+rVV10 unless another method is named. Our marks were set beforehand. A value's is in brackets, and changes between compositions or stresses have to be within 50% of their size, with 80% going the right way.", "The lattice constant a, against AlScN and GaScN films: 0.8% off on 13 values (mark 1%); the changes are 31% off; 9 of 9 go the right way. This met our marks.", "The ratio c/a, against AlScN, AlBN, GaScN and ZnMgO films: 0.9% off on 20 values (mark 1.5%); the changes are 33% off; 12 of 12 go the right way. This met our marks.", "The HSE06 gap, against AlScN, AlBN, AlYN and ZnMgO films: 12% off on 13 values (mark 10%); the changes are 39% off; 7 of 8 go the right way. This missed our marks.", "The dopant's share past which rock salt is lower than wurtzite, against where it first appears in films: 33% off on 4 values (mark 25%). This missed our marks. It's 49% against 35 to 40% in AlScN, 37% against 58% in ZnMgO, and 19% against 30% in AlCrN.", "Other dopants weren't checked, nor the effects of vacancies or strain.", "VASP's r²SCAN+rVV10 differs by 1% on 7 energies (of 339 meV per formula unit on average).", "In undoped crystals, on 33 energies (of 350 meV per formula unit on average), the differences from the RPA are 3% for r²SCAN+rVV10, 5% for r²SCAN, 9% for PBEsol, 6% for LDA and 4% for HSE06.", "A doped cell's stress-free phases are searched twice, the second time harder. So a lower form may remain.", "Another quasi-random arrangement of the dopants changed 36 energies between phases by 5% on average, and 27 meV per formula unit at most."], "energy_over_the_wurtzite_phase_meV_per_formula_unit": {"layered hexagonal (held flat)": {"r²SCAN+rVV10": 180.0, "r²SCAN": 190.3, "PBEsol": 149.1, "LDA": 144.8, "HSE06": 179.0, "methods_agree_on_the_sign": "yes"}, "rock salt": {"r²SCAN+rVV10": 218.9, "r²SCAN": 261.3, "PBEsol": 132.4, "LDA": 116.0, "HSE06": 210.7, "methods_agree_on_the_sign": "yes"}, "zinc blende": {"r²SCAN+rVV10": 49.2, "r²SCAN": 49.6, "PBEsol": 39.3, "LDA": 38.7, "HSE06": 54.5, "methods_agree_on_the_sign": "yes"}}, "lowest_of_these": {"r²SCAN+rVV10": "wurtzite", "r²SCAN": "wurtzite", "PBEsol": "wurtzite", "LDA": "wurtzite", "HSE06": "wurtzite"}, "changes": {"from": "AlN, stress-free", "the layered hexagonal (held flat) phase's energy over the wurtzite phase's, in meV per formula unit": {"r²SCAN+rVV10": -37.4, "r²SCAN": -37.1, "PBEsol": -35.6, "LDA": -36.4, "HSE06": -36.9, "methods_agree_on_the_sign": "yes"}, "the rock salt phase's energy over the wurtzite phase's, in meV per formula unit": {"r²SCAN+rVV10": -82.0, "r²SCAN": -80.9, "PBEsol": -76.3, "LDA": -78.0, "HSE06": -79.7, "methods_agree_on_the_sign": "yes"}, "the zinc blende phase's energy over the wurtzite phase's, in meV per formula unit": {"r²SCAN+rVV10": 1.3, "r²SCAN": 1.3, "PBEsol": -5.2, "LDA": -6.4, "HSE06": 2.2, "methods_agree_on_the_sign": "no"}, "the wurtzite phase's gap, in eV": {"r²SCAN+rVV10": -4.0, "r²SCAN": -4.01, "PBEsol": -4.03, "LDA": -4.42, "HSE06": -3.23, "methods_agree_on_the_sign": "yes"}, "the wurtzite phase's last filled and first empty levels, in eV": {"HSE06": [1.77, -1.46]}}, "phases": {"wurtzite": {"search": "PET-MAD relaxed 51 starts, of which 51 kept this phase, and r²SCAN+rVV10 refined 2.", "r²SCAN+rVV10": {"a_A": 3.115, "c_A": 4.964, "c_over_a": 1.594, "mean_u": 0.383, "least_and_most_buckling_of_a_column_A": [0.53, 0.59], "volume_per_cation_site_A3": 20.85, "by_element": {"Al": {"coordination": 4.0, "bond_A": 1.89, "bader_charge_e": 2.5}, "Cr": {"coordination": 4.0, "bond_A": 1.966, "bader_charge_e": 1.59}, "N": {"coordination": 4.0, "bond_A": 1.892, "bader_charge_e": -2.46}}, "moment_muB": 6.0}, "r²SCAN": {"a_A": 3.118, "c_A": 4.972}, "PBEsol": {"a_A": 3.122, "c_A": 4.975}, "LDA": {"a_A": 3.096, "c_A": 4.939}, "gap_eV": {"r²SCAN+rVV10": 0.89, "r²SCAN": 0.89, "PBEsol": 0.08, "LDA": 0.0, "HSE06": 2.4}}, "layered hexagonal (held flat)": {"r²SCAN+rVV10": {"a_A": 3.299, "c_A": 4.128, "c_over_a": 1.251, "mean_u": 0.5, "least_and_most_buckling_of_a_column_A": [0.0, 0.0], "volume_per_cation_site_A3": 19.46, "by_element": {"Al": {"coordination": 4.7, "bond_A": 1.947, "bader_charge_e": 2.53}, "Cr": {"coordination": 4.9, "bond_A": 2.009, "bader_charge_e": 1.6}, "N": {"coordination": 4.7, "bond_A": 1.949, "bader_charge_e": -2.49}}, "moment_muB": 6.0}, "r²SCAN": {"a_A": 3.303, "c_A": 4.134}, "PBEsol": {"a_A": 3.309, "c_A": 4.135}, "LDA": {"a_A": 3.284, "c_A": 4.094}, "gap_eV": {"r²SCAN+rVV10": 1.12, "r²SCAN": 1.12, "PBEsol": 0.23, "LDA": 0.07, "HSE06": 2.66}, "last_filled_and_first_empty_levels'_shifts_from_the_wurtzite_phase_eV": {"HSE06": [-0.35, -0.09]}}, "rock salt": {"search": "PET-MAD relaxed 51 starts, of which 51 kept this phase, and r²SCAN+rVV10 refined 2.", "r²SCAN+rVV10": {"a_A": 4.04, "volume_per_cation_site_A3": 16.49, "by_element": {"Al": {"coordination": 6.0, "bond_A": 2.019, "bader_charge_e": 2.54}, "Cr": {"coordination": 6.0, "bond_A": 2.052, "bader_charge_e": 1.62}, "N": {"coordination": 6.0, "bond_A": 2.02, "bader_charge_e": -2.51}}, "moment_muB": 6.0}, "r²SCAN": {"a_A": 4.045}, "PBEsol": {"a_A": 4.049}, "LDA": {"a_A": 4.015}, "gap_eV": {"r²SCAN+rVV10": 3.27, "r²SCAN": 3.29, "PBEsol": 1.99, "LDA": 1.66, "HSE06": 4.63}, "last_filled_and_first_empty_levels'_shifts_from_the_wurtzite_phase_eV": {"HSE06": [-0.82, 1.41]}}, "zinc blende": {"search": "PET-MAD relaxed 51 starts, of which 51 kept this phase, and r²SCAN+rVV10 refined 2.", "r²SCAN+rVV10": {"a_A": 4.373, "volume_per_cation_site_A3": 20.91, "by_element": {"Al": {"coordination": 4.0, "bond_A": 1.891, "bader_charge_e": 2.49}, "Cr": {"coordination": 4.0, "bond_A": 1.957, "bader_charge_e": 1.57}, "N": {"coordination": 4.0, "bond_A": 1.893, "bader_charge_e": -2.45}}, "moment_muB": 6.0}, "r²SCAN": {"a_A": 4.378}, "PBEsol": {"a_A": 4.381}, "LDA": {"a_A": 4.346}, "gap_eV": {"r²SCAN+rVV10": 0.56, "r²SCAN": 0.59, "PBEsol": 0.0, "LDA": 0.0, "HSE06": 1.86}, "last_filled_and_first_empty_levels'_shifts_from_the_wurtzite_phase_eV": {"HSE06": [0.15, -0.4]}}}, "r²SCAN+rVV10_structure_of_the_wurtzite_phase": {"cell_A": [[9.344, 0.0, 0.0], [0.0, 10.789, 0.0], [0.0, 0.0, 9.928]], "fractional_positions": {"Al": "0.9998 0.0000 0.0001; 0.1672 0.2503 0.0000; 0.0020 0.1658 0.2505; 0.1678 0.4172 0.2503; 0.9978 0.9989 0.5010; 0.1671 0.2523 0.5012; 0.0008 0.1664 0.7504; 0.1674 0.4170 0.7507; 0.0007 0.4997 0.0002; 0.1661 0.7493 0.9997; 0.9994 0.6651 0.2512; 0.1638 0.9144 0.2494; 0.9999 0.4992 0.5009; 0.1645 0.7468 0.5014; 0.9992 0.6661 0.7500; 0.1661 0.9159 0.7499; 0.3326 0.0007 0.0018; 0.5009 0.2500 0.9997; 0.3339 0.1700 0.2500; 0.5011 0.4151 0.2512; 0.5033 0.2525 0.5015; 0.3341 0.1674 0.7497; 0.5007 0.4172 0.7503; 0.3344 0.5001 0.0005; 0.4973 0.7519 0.9990; 0.3308 0.6673 0.2509; 0.4994 0.9192 0.2503; 0.3344 0.4998 0.5001; 0.4988 0.7497 0.5002; 0.3329 0.6664 0.7500; 0.4992 0.9174 0.7487; 0.6665 0.0004 0.9997; 0.8347 0.2495 0.0007; 0.6679 0.1670 0.2499; 0.8366 0.4139 0.2513; 0.6664 0.0011 0.5010; 0.8349 0.2491 0.5005; 0.6675 0.1669 0.7507; 0.8343 0.4161 0.7499; 0.6682 0.4976 0.9997; 0.8345 0.7506 0.9996; 0.8323 0.9177 0.2508; 0.6687 0.5001 0.4999; 0.8324 0.7499 0.4992; 0.6663 0.6667 0.7516; 0.8327 0.9166 0.7500", "Cr": "0.3294 0.0018 0.4925; 0.6634 0.6657 0.2426", "N": "0.9995 0.9999 0.1911; 0.1670 0.2510 0.1911; 0.0022 0.1658 0.4421; 0.1668 0.4179 0.4414; 0.9996 0.9997 0.6919; 0.1671 0.2505 0.6920; 0.0010 0.1664 0.9413; 0.1677 0.4169 0.9417; 0.0011 0.4992 0.1912; 0.1649 0.7484 0.1904; 0.9979 0.6644 0.4421; 0.1573 0.9090 0.4399; 0.0006 0.4995 0.6918; 0.1659 0.7491 0.6922; 0.9995 0.6661 0.9408; 0.1668 0.9165 0.9421; 0.3307 0.0023 0.1959; 0.5011 0.2496 0.1905; 0.3368 0.1775 0.4404; 0.5023 0.4184 0.4419; 0.3319 0.0006 0.6917; 0.5014 0.2507 0.6924; 0.3338 0.1667 0.9416; 0.5005 0.4167 0.9412; 0.3353 0.5003 0.1920; 0.4900 0.7572 0.1892; 0.3323 0.6663 0.4418; 0.5043 0.9149 0.4406; 0.3340 0.4999 0.6914; 0.4999 0.7499 0.6922; 0.3328 0.6664 0.9409; 0.4991 0.9182 0.9406; 0.6662 0.0007 0.1907; 0.8360 0.2479 0.1917; 0.6679 0.1672 0.4413; 0.8346 0.4152 0.4423; 0.6664 0.0005 0.6918; 0.8342 0.2495 0.6915; 0.6677 0.1670 0.9416; 0.8349 0.4159 0.9406; 0.6709 0.4904 0.1901; 0.8383 0.7526 0.1901; 0.6658 0.6663 0.4419; 0.8317 0.9169 0.4417; 0.6677 0.5004 0.6921; 0.8324 0.7498 0.6917; 0.6658 0.6666 0.9456; 0.8330 0.9169 0.9409"}}, "run_times": ["one phase's search with PET-MAD, and its r²SCAN+rVV10 relaxations in our DFT code, 3 runs (96 atoms): 135 to 1,626 s each on 4 vCPUs (AMD EPYC).", "one phase's search with PET-MAD, and its r²SCAN+rVV10 relaxations in our DFT code, 3 runs (96 atoms): 126 to 988 s each on 8 vCPUs (AMD EPYC).", "one route's r²SCAN+rVV10 relaxations and elastic bands in our DFT code, with starts and steps from PET-MAD (96 atoms): 6,154 s on 4 vCPUs (AMD EPYC).", "r²SCAN+rVV10 single points in our DFT code, with a search for lower electronic states and Bader charges (96 atoms): 796 s on 8 vCPUs (AMD EPYC).", "the phases, bands and saddle relaxed again in r²SCAN, in our DFT code, with steps from PET-MAD (96 atoms): 1,280 s on 4 vCPUs (AMD EPYC).", "r²SCAN single points in our DFT code, with a search for lower electronic states (96 atoms): 778 s on 8 vCPUs (AMD EPYC).", "the phases, bands and saddle relaxed again in PBEsol, in our DFT code, with steps from PET-MAD (96 atoms): 960 s on 4 vCPUs (AMD EPYC).", "PBEsol single points in our DFT code, with a search for lower electronic states (96 atoms): 510 s on 8 vCPUs (AMD EPYC).", "the phases, bands and saddle relaxed again in LDA, in our DFT code, with steps from PET-MAD (96 atoms): 1,386 s on 4 vCPUs (AMD EPYC).", "LDA single points in our DFT code, with a search for lower electronic states (96 atoms): 266 s on 8 vCPUs (AMD EPYC).", "HSE06 single points in our DFT code, with a search for lower electronic states (96 atoms): 110 s on one H100."]}